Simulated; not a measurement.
{"formula": "CaLaCuSe3", "space_group": "Cmcm", "property": "band gap", "method": {"name": "HSE06, without phonons or spin–orbit coupling, but for the values that name the coupling", "program": "dft", "known_error": "In our tests on 80 compounds of Cu or Ag, HSE06 missed the measured gap by 0.35 eV on average, and was usually too narrow."}, "notes": ["HSE06's band edges were sought on its k-mesh, at points where the ground state's bands lie at or near their edges, and where its own levels pointed to a narrower gap. So a place that symmetry doesn't fix is usually taken from those bands, and is only rough.", "Coordinates of k are in the reciprocal axes of the conventional cell."], "structure": {"cell": {"a": 4.082, "b": 13.043, "c": 11.192}, "sites": [["Ca", "4c", 0, 0.2453, 0.25], ["La", "4a", 0, 0, 0], ["Cu", "4c", 0, 0.5266, 0.25], ["Se", "4c", 0, 0.9143, 0.25], ["Se", "8f", 0, 0.3516, 0.5847]], "relaxed_in": "r²SCAN+rVV10", "starting_structure": "a calculated one from the Alexandria database"}, "values": {"band_gap_eV": 1.89, "gap_type": "indirect", "valence_top_at": "Γ", "conduction_bottom_at": "zone-boundary point k = (0, 1, 0)", "least_direct_gap_eV": 2.17, "least_direct_gap_at": "near k = (0, 0.67, 0)", "band_gap_with_spin_orbit_eV": 1.83}, "ground_state": {"method": "r²SCAN+rVV10", "program": "dft", "energy_above_hull_meV_per_atom": 53, "band_gap_eV": 1.43, "magnetic_order": "none"}, "notes_on_the_results": {"notes": ["The gap with spin–orbit coupling is HSE06's, less the 0.06 eV that the coupling takes from the gap in r²SCAN on this structure."]}, "run_times": {"this_property": ["HSE06 single point with band energies (12 atoms, 81 k-points, bands at 4 k-points): 53 s on 16 vCPUs (AMD EPYC).", "r²SCAN single point, 2 runs (12 atoms): 14 s (40 k-points) and 29 s (162 k-points) on 4 vCPUs (AMD EPYC).", "r²SCAN single point with band energies, 2 runs (12 atoms, 40 k-points): 14 s (bands at 8 k-points) and 27 s (bands at 51 k-points) on 4 vCPUs (AMD EPYC).", "r²SCAN+SOC single point with band energies (12 atoms, 40 k-points, with a search for the band edges over many further k-points): 23 s on 16 vCPUs (AMD EPYC).", "Together these used 26 vCPU-minutes.", "Of these, the runs added for a study of the band edges with spin–orbit coupling (methods run: r²SCAN, r²SCAN+SOC) used 12 vCPU-minutes.", "A calculation may also rest on runs that weren't added for it."]}}